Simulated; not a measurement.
{"formula": "SrBr2·2H2O", "space_group": "C2/m", "property": "band gap", "method": {"name": "HSE06, without phonons or spin–orbit coupling, but for the values that name the coupling", "program": "dft", "known_error": "In our tests on crystals other than halides to which it gave 4 to 6 eV, HSE06 missed 14 measured band gaps by 0.4 eV on average, nearly always too narrow, and 28 edges of absorption by as much, either way."}, "notes": ["Coordinates of k are in the reciprocal axes of the conventional cell."], "caution": "The crystal's structure or ground state is in some doubt; see the notes after the results.", "structure": {"cell": {"a": 8.001, "b": 9.284, "c": 4.447, "beta": 97.86}, "sites": [["Sr", "2a", 0, 0, 0], ["O", "4g", 0, 0.2663, 0], ["H", "8j", 0.0656, 0.3297, 0.1452], ["Br", "4i", 0.2621, 0, 0.5582]], "relaxed_in": "r²SCAN+rVV10", "starting_structure": "a calculated one, made by putting other elements into a structure from the Materials Project or the Crystallography Open Database and relaxing it with the learned potential PET-OMat"}, "values": {"band_gap_eV": 5.73, "gap_type": "indirect, but nearly direct", "valence_top_at": "zone-boundary point k = (0, 1, 0)", "conduction_bottom_at": "Γ", "least_direct_gap_eV": 5.75, "least_direct_gap_at": "Γ", "band_gap_with_spin_orbit_eV": 5.67}, "ground_state": {"method": "r²SCAN+rVV10", "program": "dft", "energy_above_hull_meV_per_atom": 53, "band_gap_eV": 5.01, "magnetic_order": "none"}, "notes_on_the_results": {"notes": ["The gap with spin–orbit coupling is HSE06's, less the 0.06 eV that the coupling takes from the gap in r²SCAN on this structure.", "The remaining notes are on the crystal's structure and ground state.", "The crystal lies 53 meV per atom above another structure of this formula, one built by analogy with a form of BaO₂H₄Br₂, in space group C2/c."]}, "run_times": {"this_property": ["HSE06 single point with band energies (9 atoms, 36 k-points, bands at 5 k-points): 11 s on 16 vCPUs (Intel Xeon).", "r²SCAN single point, 2 runs (9 atoms): 8 s (64 k-points) and 13 s (224 k-points) on 4 vCPUs (Intel Xeon).", "r²SCAN single point with band energies, 2 runs (9 atoms, 64 k-points): 8 s (bands at 10 k-points) and 18 s (bands at 117 k-points) on 4 vCPUs (Intel Xeon).", "r²SCAN+SOC single point with band energies (9 atoms, 64 k-points, with a search for the band edges over many further k-points): 7 s on 16 vCPUs (Intel Xeon).", "Together these used 7.9 vCPU-minutes.", "Of these, the runs added for a study of the band edges with spin–orbit coupling (methods run: r²SCAN, r²SCAN+SOC) used 5.0 vCPU-minutes.", "A calculation may also rest on runs that weren't added for it."]}}